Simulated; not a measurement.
{"formula": "Eu(BF4)2", "space_group": "C2/m", "property": "effective masses", "method": {"name": "r²SCAN without spin–orbit coupling or phonons, as the bare bands' conductivity masses, averaged over each edge's carriers at 300 K", "program": "The DFT code and BoltzTraP2 26.3.1", "known_error": "We have no test on magnets or on bands as narrow as its holes', whose masses depend strongly on the functional, and whose real carriers often hop as small polarons."}, "notes": ["A carrier's mass is the harmonic mean over directions.", "The distance to the next band is the least at one k-point, among the states within 0.1 eV of the edge.", "A density-of-states mass is that of one band with both spins which would hold as many carriers.", "Spin–orbit coupling on its heavy atoms can change the masses markedly.", "The moments are held in their order, which a real crystal may have lost at 300 K. Another order, even of nearly the same energy, can halve or double a heavy mass.", "Values are capped at 50 mₑ. A heavier mass is only rough, and the interpolation's noise can make it far too light.", "r²SCAN puts europium's filled 4f states too high, so the holes here may be theirs where a real crystal's aren't.", "Coordinates of k are in the reciprocal axes of the conventional cell.", "The remaining notes are on the crystal's structure and ground state.", "r²SCAN can make the volume of a compound of divalent Eu 5% too small.", "Going by its formulas, the lowest mixture of competing phases holds more trivalent Eu than the crystal does. r²SCAN binds that ion too weakly, and so puts the crystal too low against that mixture, by up to about 20 meV per atom.", "r²SCAN puts europium's filled 4f states too high, so the real gap may be much wider than r²SCAN's.", "r²SCAN can choose the wrong magnetic order, or give one to a crystal that really has none."], "caution": "Some of these results are doubtful; see the notes after them.", "structure": {"cell": {"a": 11.954, "b": 4.895, "c": 4.647, "beta": 111.43}, "sites": [["Eu", "2a", 0, 0, 0], ["B", "4i", 0.347, 0, 0.3979], ["F", "4i", 0.2227, 0, 0.3151], ["F", "4i", 0.403, 0, 0.7241], ["F", "8j", 0.1165, 0.2658, 0.716]], "relaxed_in": "r²SCAN", "starting_structure": "a calculated one, made by putting other elements into a structure from the Materials Project or the Crystallography Open Database and relaxing it with the learned potential PET-OMat"}, "values": {"electron_mass_mₑ": 0.99, "electron_masses_by_direction_mₑ": {"at 4° from c": 0.73, "along b": 1.2, "at 4° from the normal to the bc plane": 1.2}, "electron_density_of_states_mass_mₑ": 0.61, "effective_density_of_conduction_states_at_300_K_per_cm3": 1.2e+19, "conduction_bottom_at": "Γ", "distance_to_the_next_conduction_band_of_its_spin_eV": 0.92, "distance_to_the_conduction_bottom_of_the_other_spin_eV": 0.6, "hole_mass_mₑ": "over 50", "hole_masses_by_direction_mₑ": {"along b": "over 50", "at 3° from c": "over 50", "at 3° from the normal to the bc plane": "over 50"}, "hole_density_of_states_mass_mₑ": "over 50", "valence_top_at": "zone-boundary point k = (0.5, 0.5, 0)", "distance_to_the_next_valence_band_of_its_spin_eV": 0.0, "distance_to_the_valence_top_of_the_other_spin_eV": "over 3"}, "ground_state": {"method": "r²SCAN", "program": "dft", "energy_above_hull_meV_per_atom": 0, "magnetic_order": "ferromagnetic", "kind_of_order_is_decided_in_this_method": false}, "notes_on_the_results": {"notes": ["Holes, whose edge lies at the zone-boundary point k = (0.5, 0.5, 0): 760 mₑ along b, 980 at 3° from c and 1500 at 3° from the normal to the bc plane, with a harmonic mean of 1000. Their density-of-states mass, that of one band with both spins which would hold as many carriers as all their valleys do, is 63 mₑ. At the edge's own wavevector, the next band of its spin lies 0.01 eV lower. Among the states within 0.1 eV of the edge, that vertical distance falls to zero. The other spin's edge lies about 6.51 eV lower.", "The gap of these bands, 2.22 eV, is well under HSE06's, 4.75, so their edges may be other states than the real ones, or have other shapes.", "A check of the slopes at some points suggests that the interpolation makes the holes about 8% too heavy.", "The remaining notes are on the crystal's structure and ground state.", "The magnetic order is undecided, since the lowest states are too close to rank with confidence.", "The gap depends on the order: in r²SCAN and on the same k-points, another state, with opposed spins and no net moment, has a gap that is 0.14 eV wider."]}, "run_times": {"this_property": ["r²SCAN single point with band energies, 6 runs (11 atoms, 336 k-points, spin-polarised): from 10 s (bands at 1 k-point) to 18 s (bands at 320 k-points) on 16 vCPUs, summing to 81 s.", "BoltzTraP2, band interpolation and Boltzmann transport (11 atoms, 8 bands, 364 irreducible k-points): 9 s on 4 vCPUs (AMD EPYC).", "Together these used 22 vCPU-minutes."]}}